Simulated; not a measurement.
{"formula": "C6H6AgN3O4", "space_group": "P2_1/c", "property": "relaxed structure and formation energy", "method": {"name": "r²SCAN+rVV10", "program": "dft", "known_error": "On molecular and organic crystals with hydrogen in our tests, none with a Hubbard U, it put 14 formation energies 0.1 eV per atom below their measured enthalpies, and made volumes 5% too small, on average. Its competing phases and elements may have used any of our builds. Put on one zero, their energies agreed within 0.13 meV per atom in nine of ten, but about one magnetic run in fifty ended in another state."}, "notes": ["DFT took every step of the relaxation. No distortion of lower symmetry was looked for, except any that an order of spins or orbitals brings, so the crystal may be unstable against one.", "The hull is built from a list of measured and predicted phases of these elements, in the same method. Most of those were relaxed by a learned potential and then loosely by DFT, which in a few left the potential's cell as it was.", "In our tests the cohesive energies of 22 transition metals missed by 0.4 eV per atom on average, and a compound carries its elements' errors in proportion.", "The formation energy leaves out zero-point energy, which matters with so much hydrogen.", "An organic compound can lie far above the hull and still keep, since its bonds change only over high barriers.", "The groups are judged by their atoms' distances, and leave out bonds to metals.", "A label such as C1 counts that element's sites, in the structure's order.", "The formation energy is relative to fcc Ag, graphite, O₂ molecules, N₂ molecules and H₂ molecules.", "Our list of phases has no other structure of this formula, so none was compared.", "r²SCAN+rVV10 puts Cu's and Ag's filled d levels too high, so such a compound's gap is typically 0.6 to 1.1 eV too narrow, and can close."], "values": {"formation_energy_eV_per_atom": -0.406, "energy_above_hull_meV_per_atom": 221, "cohesive_energy_eV_per_atom": 4.87, "band_gap_eV": 3.56, "gap_is_direct": true, "least_direct_gap_eV": 3.56, "density_g_per_cm3": 2.48, "volume_Å3_per_atom": 9.78, "magnetic_order": "none", "covalent_groups_of_non_metals_per_formula_unit": {"C6H6N3O4": 1}, "dimensions_of_bonding": 2, "is_polar": false, "nearest_neighbours_Å": {"C–H": 1.08, "O–H": 1.1, "C–O": 1.23, "C–N": 1.32, "Ag–N": 2.17}, "neighbours": {"Ag": "2 N at 2.17 and 2.20 Å (153° apart) and 3 O (1 at 2.53, 1 at 2.54 and 1 at 2.90 Å)", "C1 and C2": "1 H at 1.08 Å and 2 N at 1.32 to 1.35 Å (N–C–N 110 to 113°)", "C3": "1 H at 1.09 Å, 1 N at 1.46 Å and 2 C at 1.51 and 1.54 Å", "C4 and C5": "2 O at 1.23 to 1.30 Å (124 to 126° apart) and 1 C at 1.50 to 1.54 Å", "C6": "2 H at 1.09 Å (107° apart) and 2 C at 1.50 and 1.51 Å (C–C–C 114°)", "O1": "1 C at 1.23 Å and 2 Ag at 2.53 and 2.90 Å", "O2": "1 C at 1.28 Å, 1 H at 1.33 Å and 1 Ag at 2.54 Å (C–O–Ag 140°)", "O3": "1 C at 1.23 Å", "O4": "1 H at 1.10 Å and 1 C at 1.30 Å", "N1": "1 C at 1.32 Å, 1 N at 1.36 Å (C–N–N 104°) and 1 Ag at 2.17 Å", "N2": "2 C at 1.33 and 1.35 Å (104° apart) and 1 Ag at 2.20 Å", "N3": "2 C at 1.33 and 1.46 Å and 1 N at 1.36 Å", "H1, H2, H3, H5 and H6": "1 C at 1.08 to 1.09 Å", "H4": "2 O at 1.10 and 1.33 Å (174° apart)"}, "shortest_distances_of_other_pairs_Å": {"Ag–C": 3.12, "Ag–Ag": 3.81}, "lowest_mixture_of_other_formulas": [{"formula": "NH4HCO3", "space_group": "Pccn", "share_of_atoms": 0.5, "formation_energy_eV_per_atom": -0.965, "structure_is_from": "the Materials Project"}, {"formula": "C3H3O3N3", "space_group": "C2/c", "share_of_atoms": 0.2, "formation_energy_eV_per_atom": -0.711, "structure_is_from": "the Materials Project"}, {"formula": "C", "share_of_atoms": 0.2}, {"formula": "N2", "space_group": "P4_2/mnm", "share_of_atoms": 0.05, "formation_energy_eV_per_atom": -0.047, "structure_is_from": "the Materials Project"}, {"formula": "Ag", "share_of_atoms": 0.05}], "energy_above_that_mixture_meV_per_atom": 221}, "measured": ["Measured at 298 K: a = 8.047 Å, b = 8.016 Å, c = 12.733 Å and β = 95.38° (Zhao et al., CrystEngComm, 2014; COD 7214169). The relaxed volume is 4.3% smaller. In the measured cell, the relaxed fractional coordinates put every atom but H within 0.21 Å of its measured place, and every H within 0.33 Å. A measured place of H is often rough, above all where it was found with X-rays, which hardly see H and put it too near the atom that it is bonded to.", "Measured: volume 10.22 Å³/atom (298 K, diffraction)."], "structure": {"cell": {"a": 7.853, "b": 7.974, "c": 12.518, "beta": 93.63}, "sites": [["Ag", "4e", 0.0444, 0.2291, 0.0348], ["C", "4e", 0.0774, 0.1684, 0.2927], ["C", "4e", 0.1782, 0.6595, 0.2723], ["C", "4e", 0.3252, 0.6499, 0.0994], ["C", "4e", 0.3699, 0.5366, 0.5922], ["C", "4e", 0.4141, 0.0211, 0.6165], ["C", "4e", 0.4478, 0.7053, 0.6181], ["O", "4e", 0.2452, 0.5182, 0.5283], ["O", "4e", 0.3104, 0.1434, 0.6275], ["O", "4e", 0.4297, 0.531, 0.883], ["O", "4e", 0.4498, 0.0854, 0.1427], ["N", "4e", 0.016, 0.6677, 0.1231], ["N", "4e", 0.018, 0.6636, 0.301], ["N", "4e", 0.1796, 0.6629, 0.166], ["H", "4e", 0.2151, 0.1689, 0.3002], ["H", "4e", 0.2918, 0.6523, 0.3253], ["H", "4e", 0.2711, 0.6507, 0.0167], ["H", "4e", 0.3883, 0.2081, 0.1308], ["H", "4e", 0.446, 0.2237, 0.9333], ["H", "4e", 0.5025, 0.7038, 0.7003]], "relaxed_in": "r²SCAN+rVV10", "before_relaxation": {"source": "a measured one from the Crystallography Open Database", "space_group": "P2_1/c", "cell": {"a": 8.047, "b": 8.016, "c": 12.733, "beta": 95.38}, "sites": [["Ag", "4e", 0.0397, 0.2325, 0.0448], ["C", "4e", 0.0647, 0.1811, 0.3003], ["C", "4e", 0.1835, 0.6711, 0.2662], ["C", "4e", 0.3259, 0.652, 0.098], ["C", "4e", 0.3645, 0.534, 0.5926], ["C", "4e", 0.4141, 0.0187, 0.6163], ["C", "4e", 0.4442, 0.7031, 0.6176], ["O", "4e", 0.2345, 0.5171, 0.5361], ["O", "4e", 0.3156, 0.14, 0.6238], ["O", "4e", 0.4333, 0.5266, 0.8804], ["O", "4e", 0.4507, 0.0859, 0.135], ["N", "4e", 0.0228, 0.6724, 0.1179], ["N", "4e", 0.0288, 0.682, 0.2932], ["N", "4e", 0.183, 0.6652, 0.162], ["H", "4e", 0.1807, 0.1861, 0.3064], ["H", "4e", 0.2787, 0.6682, 0.3136], ["H", "4e", 0.2815, 0.6565, 0.0237], ["H", "4e", 0.3971, 0.1728, 0.1279], ["H", "4e", 0.463, 0.2177, 0.925], ["H", "4e", 0.4888, 0.7044, 0.6911]]}}, "notes_on_the_results": {"notes": ["Through its 3 O and 2 N, Ag shares an edge with 1 Ag. That count leaves out C.", "The strongest bonds, judged by their lengths, form layers, and the shortest contact between those is O–H at 2.11 Å. Between atoms other than H it is C–O at 2.96 Å.", "Started from a learned potential's guess instead, DFT ends with 8 of the 80 atoms over 0.15 Å from the places that are given, by up to 0.31 Å for H. That is 17 meV higher for all 80 atoms together.", "No moments survive from a start with parallel spins.", "The band gap is direct, at the zone-boundary point k = (0.5, 0, 0). The valence bands are as high at Γ, to within 0.01 eV. Here k is in the reciprocal axes of the conventional cell."]}, "run_times": {"relaxation_and_ground_state": ["The learned potential PET-MAD, first guess at the structure, which DFT may not use (80 atoms): 38 s on 4 vCPUs (AMD EPYC).", "r²SCAN+rVV10 single point, 2 runs (80 atoms, 12 k-points, spin-polarised): 11 to 17 s each on 16 vCPUs (AMD EPYC).", "r²SCAN+rVV10 relaxation, 6 runs (80 atoms): from 20 s (60 k-points, 2 steps) to 56 s (8 k-points, 14 steps) on 16 vCPUs, summing to 3.4 min.", "r²SCAN+rVV10 single point with band energies, 2 runs (80 atoms, 12 k-points): 20 s (bands at 31 k-points) and 30 s (bands at 43 k-points) on 16 vCPUs (AMD EPYC).", "Together these used 77 vCPU-minutes."]}}